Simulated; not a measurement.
{"formula": "Zr", "space_group": "P6_3/mmc", "property": "lattice thermal conductivity", "of": {"temperature_K": 300}, "method": {"name": "the phonons' Boltzmann equation with three-phonon, four-phonon and isotope scattering but none by electrons, and wave-like tunnelling between branches, on forces from r²SCAN", "program": "The DFT code, phono3py 4.13 and FourPhonon 1.3, with our own scripts for the force constants", "known_error": "In our test on six metals, against the lattice's part in published calculations that have the electrons' scattering, three came within 15% and three were about 2 to 4 times too high, and four carbides and nitrides that we checked for their high values were 4 to 9 times too high."}, "notes": ["The conductivity is a mean over directions, for the perfect lattice as it is at 0 K, whether or not that survives to this temperature.", "The force constants were fitted to the forces in 76 randomly displaced supercells.", "In r²SCAN the crystal has no gap, or one of under 0.1 eV. Heat that electrons carry, which is most of a good metal's, is left out, and so is their scattering of phonons. In our test, InAs, InSb and black phosphorus, whose calculated gaps are under 0.1 eV, came within 13% of their measured conductivities. Cu, TiC and θ-TaN came within 15% of the lattice's part in published calculations that have that scattering, but W was 4 times as high. Al was about 2 to 3.5 times as high as published even without it.", "The strongest bonds set the cubic forces' share, which says little of a loosely held atom.", "The carriers' medians are weighted by the heat that each mode carries, and that of the free path needn't be the product of the other two. These medians follow whichever modes still carry the heat, so more scattering can raise them.", "Branches are counted from the lowest at each wavevector.", "The phonons' mesh has 10,625 wavevectors, and a listed mode's share of the heat is that of all its equivalent wavevectors together. The modes nearest Γ also stand for the longer waves that the mesh misses, so their shares, and those of the lowest frequencies, depend on the mesh.", "Tunnelling between branches is in the conductivity, and is left out of the shares of the heat and of the medians. Tunnelling isn't calculated again for any figure in grains, with one isotope or without four-phonon scattering.", "The grains' walls are taken to scatter every phonon.", "The heat capacity and the diffusivity too are the vibrations' alone.", "The supercells' electrons are smeared by 0.2 eV, which weakens any anomaly that comes from the Fermi surface.", "Wavevectors q are in the reciprocal axes of the conventional cell."], "structure": {"cell": {"a": 3.246, "c": 5.153}, "sites": [["Zr", "2c", "1/3", "2/3", 0.25]], "relaxed_in": "r²SCAN", "starting_structure": "a measured one from the Crystallography Open Database"}, "values": {"conductivity_W_per_m_K": 12, "conductivity_by_axis_W_per_m_K": {"a": 12, "b": 12, "c": 12}, "isotopically_pure_conductivity_W_per_m_K": 13, "conductivity_in_100_nm_grains_W_per_m_K": 9.7, "lattice_thermal_diffusivity_mm2_per_s": 7.1, "isochoric_heat_capacity_MJ_per_m3_K": 1.7, "heat_carriers": {"median_free_path_nm": 16, "median_speed_km_per_s": 2.5, "median_lifetime_ps": 6.0, "percent_of_heat_capacity_that_carries_half_the_heat": 13}, "frequency_below_which_heat_is_carried_cm-1": {"50%": 110, "90%": 148}, "percent_of_heat_by_frequency_cm-1": {"0 to 20": 3, "20 to 40": 7, "40 to 60": 8, "60 to 80": 9, "80 to 100": 14, "100 to 120": 21, "120 to 140": 22, "140 to 160": 11, "over 160": 5}, "percent_of_heat_by_branch": {"1": 12, "2": 23, "3": 27, "4": 17, "5": 18, "6": 2}, "modes_that_carry_the_most_heat": [{"branch": 3, "at": "q = (1/25, 0, 1/17)", "equivalent_wavevectors": 12, "frequency_cm-1": 28, "speed_km_per_s": 4.5, "lifetime_ps": 57, "percent_of_heat": 1.5}, {"branch": 3, "at": "q = (1/25, 0, 0)", "equivalent_wavevectors": 6, "frequency_cm-1": 22, "speed_km_per_s": 4.7, "lifetime_ps": 68, "percent_of_heat": 1.2}, {"branch": 3, "at": "q = (1/25, 0, 2/17)", "equivalent_wavevectors": 12, "frequency_cm-1": 42, "speed_km_per_s": 4.7, "lifetime_ps": 34, "percent_of_heat": 0.8}, {"branch": 3, "at": "q = (1/25, 1/25, 1/17)", "equivalent_wavevectors": 12, "frequency_cm-1": 41, "speed_km_per_s": 4.3, "lifetime_ps": 26, "percent_of_heat": 0.5}, {"branch": 2, "at": "q = (1/25, 0, 1/17)", "equivalent_wavevectors": 12, "frequency_cm-1": 16, "speed_km_per_s": 2.6, "lifetime_ps": 52, "percent_of_heat": 0.5}, {"branch": 3, "at": "q = (1/25, 0, 3/17)", "equivalent_wavevectors": 12, "frequency_cm-1": 59, "speed_km_per_s": 4.7, "lifetime_ps": 20, "percent_of_heat": 0.4}, {"branch": 3, "at": "q = (2/25, 0, 1/17)", "equivalent_wavevectors": 12, "frequency_cm-1": 47, "speed_km_per_s": 4.5, "lifetime_ps": 20, "percent_of_heat": 0.4}, {"branch": 3, "at": "q = (1/25, 1/25, 2/17)", "equivalent_wavevectors": 12, "frequency_cm-1": 51, "speed_km_per_s": 4.4, "lifetime_ps": 20, "percent_of_heat": 0.4}], "heat_capacity_weighted_anharmonic_linewidth_percent_of_frequency": 1.4, "cubic_forces_at_classical_thermal_displacements_percent_of_harmonic": 15, "four_phonon_percent_of_heat_carrying_phonons_scattering": 4, "tunnelling_percent_of_conductivity": 1}, "measured": ["Measured: thermal conductivity 22.7 W/(m K) (α, 300 K).", "Measured: thermal conductivity 21 W/(m K) (hcp, 298 K).", "Measured: thermal conductivity 22.8 W/(m K) (polycrystal, 293 K).", "Measured: thermal conductivity 23.7 W/(m K).", "Measured: thermal conductivity 22.7 W/(m K) (hexagonal, 298 K).", "Measured: thermal conductivity 21.1 W/(m K) (hcp, 293 K).", "Measured: thermal conductivity 23 W/(m K) (hexagonal).", "Measured: thermal conductivity 23 W/(m K) (hcp, 298 K)."], "ground_state": {"method": "r²SCAN", "program": "dft", "energy_above_hull_meV_per_atom": 12, "magnetic_order": "none"}, "notes_on_the_results": {"notes": ["The conductivity would be 5% higher without four-phonon scattering, and 10% lower in the relaxation-time approximation.", "Our own correction for the longest sound waves, which phono3py's mesh samples poorly, gives 2% of the conductivity.", "A separate calculation of its harmonic spectrum, by frozen waves, found no imaginary mode at its own wavevectors.", "The remaining notes are on the crystal's structure and ground state.", "r²SCAN puts another form of this element lower, and its energy above the hull is measured from that."]}, "run_times": {"this_property": ["Drawing of randomly displaced supercells: 1 s on 4 vCPUs (AMD EPYC).", "r²SCAN single point, 78 runs: from 12 s (18 atoms, 45 k-points) to 85 s (30 atoms, 75 k-points) on 16 vCPUs, summing to 37 min.", "r²SCAN single point, 2 runs (18 atoms, 36 k-points): 30 to 33 s each on 4 vCPUs (AMD EPYC).", "phono3py and FourPhonon, phonon Boltzmann transport with three-phonon scattering and randomly sampled four-phonon processes, after a fit of force constants to given forces (2 atoms, 10,625 three-phonon q-points): 6.2 min on 16 vCPUs (Intel Xeon).", "Together these used 11 vCPU-hours."]}}